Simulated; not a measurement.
{"formula": "LaAuO2", "space_group": "R-3m", "property": "electric field gradients and quadrupole couplings", "method": {"name": "r²SCAN", "program": "dft", "known_error": "These runs use's own PAW data, which differ from the ground state's."}, "notes": ["The gradients are for atoms at rest. Vzz is the tensor's principal value of largest size. A coupling is the size of eQVzz/h, for the isotope's tabulated quadrupole moment Q (Stone, IAEA, INDC(NDS)-0833, 2021).", "Spin–orbit coupling is left out, which can move the gradients at and beside Au. In our tests it moved some heavy elements' by next to nothing, and Bi's in Bi₂Se₃ by over half.", "The remaining notes are on the crystal's structure and ground state.", "In our tests on compounds of Rh, Ir, Pd, Pt or Au with oxygen or a halogen, the gap in r²SCAN was typically 30 to 50% narrower than HSE06's, which may itself be too wide.", "With spin–orbit coupling a gap in r²SCAN is usually too narrow, so it needn't be nearer the real one than the gap without."], "structure": {"cell": {"a": 3.882, "c": 17.834}, "sites": [["La", "3a", 0, 0, 0], ["Au", "3b", 0, 0, 0.5], ["O", "6c", 0, 0, 0.3878]], "relaxed_in": "r²SCAN", "starting_structure": "a calculated one from the Alexandria database"}, "values": {"sites": {"La": {"Vzz_1e21_V_per_m2": 27.7, "asymmetry": 0.0, "isotope": "139La", "quadrupole_coupling_size_MHz": 138, "highest_NQR_line_MHz": 29.6}, "Au": {"Vzz_1e21_V_per_m2": -44.0, "asymmetry": 0.0, "Vzz_axis": "along c (towards a neighbouring O)", "isotope": "197Au", "quadrupole_coupling_size_MHz": 581, "highest_NQR_line_MHz": 291}, "O": {"Vzz_1e21_V_per_m2": 9.43, "asymmetry": 0.0, "isotope": "17O", "quadrupole_coupling_size_MHz": 5.84, "highest_NQR_line_MHz": 1.75}}}, "ground_state": {"method": "r²SCAN", "program": "dft", "energy_above_hull_meV_per_atom": 62, "magnetic_order": "none"}, "notes_on_the_results": {"notes": ["By Löwdin's projections in the DFT code, Au's d orbitals hold 9.52 electrons, and dxy + dx²−y² − (dxz + dyz)/2 − dz² is +0.42, with z along the axis of Vzz. These counts move charge from anions to cations, so they compare only between sites with like neighbours, and to about 0.03 electron. A positive imbalance makes Vzz more positive, but uneven p orbitals, which aren't counted, often outweigh it.", "The gradient at Au is less sure than the known error says. Those of linear gold(I) were 11 to 38% too small, and those of square-planar gold(III) up to 1.9 mm/s off, most of all where the measured one is near zero."]}, "run_times": {"this_property": ["r²SCAN single point with electric field gradients (4 atoms, 500 k-points): 9 s on 4 vCPUs (Intel Xeon).", "r²SCAN single point (4 atoms, 500 k-points): 5 s on 4 vCPUs (AMD EPYC).", "Together these used 56 vCPU-seconds."]}}